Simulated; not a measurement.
{"formula": "ZnTi0.25Ge0.75O3", "space_group": "R-3", "property": "random alloy", "of": {"alloy": "ZnTi1-xGexO3", "x": 0.75}, "method": {"name": "r²SCAN on a special quasirandom cell of 120 atoms, at 0 K and without the entropy of mixing; the gap is HSE06's without spin–orbit coupling, self-consistent on one k-point, plus what a dense mesh adds in the end members, and with degenerate band edges averaged", "program": "The DFT code, and icet 4.0 for the arrangement", "known_error": "In our tests on 35 oxides of early transition metals to which it gave over 4 eV, HSE06's gap was always wider than the measured one, mostly an edge of absorption, by 1.0 eV on average; in 15 alloys, mostly of tetrahedral semiconductors, its bowing was 0.2 eV off on average."}, "notes": ["In our tests two codes' mixing energies differed by up to 1.3 meV per atom, which here would be 0.03 eV in the interaction parameter.", "The distances are means over each shared site's 6 nearest atoms.", "The TiO₂ on the hull lies 14 meV per atom below its usual form, which is in space group P4_2/mnm (COD 9001681).", "Coordinates of k are in the reciprocal axes of the conventional cell."], "values": {"band_gap_eV": 4.74, "band_gap_with_spin_orbit_eV": 4.74, "gap_type": "indirect", "valence_top_at": "near k = (0.3, −0.13, 0.26)", "conduction_bottom_at": "Γ", "least_direct_gap_eV": 4.98, "bowing_at_this_x_eV": -0.47, "end_members_gaps_in_this_structure_eV": {"ZnTiO3": 4.77, "ZnGeO3": 4.42}, "mixing_energy_meV_per_atom": 11.5, "interaction_parameter_eV_per_shared_site": 0.307, "formation_energy_eV_per_atom": -1.97, "density_g_per_cm3": 5.99, "volume_Å3_per_atom": 9.97, "volume_above_vegards_law_percent": 0.0, "mean_nearest_neighbour_distances_Å": {"Ti–O": 1.97, "Ge–O": 1.91}}, "structure": {"cell": {"a": 4.997, "c": 13.838}, "sites": [["Zn", "6c", 0, 0, 0.1342], [{"Ti": 0.25, "Ge": 0.75}, "6c", 0, 0, 0.3464], ["O", "18f", 0.0162, 0.3757, 0.923]], "relaxed_in": "r²SCAN", "starting_structure": "one between the relaxed ZnTiO3 and ZnGeO3, both begun in the structure of ZnTiO3, which is a calculated one from the Materials Project"}, "ground_state": {"method": "r²SCAN", "program": "dft", "energy_above_hull_meV_per_atom": 29}, "notes_on_the_results": {"notes": ["The bowing is of the gap from near k = (0.3, −0.13, 0.26) to Γ, which is 5.32 eV in ZnTiO3 and 4.42 in ZnGeO3.", "Among measured and predicted phases the hull is of Zn2GeO4 (P4_122), GeO2 (P4_2/mnm) and TiO2 (I4_1/amd), and lies 17 meV per atom below the end members in this structure, from which the mixing energy is taken.", "The structure is the supercell's average, in ZnTiO3's symmetry, and the atoms lie up to 0.08 Å from its sites. A learned potential took the relaxation's first steps, and DFT finished it.", "The formation energy is relative to hcp Zn, diamond Ge, ω-Ti (lower in r²SCAN than its usual form) and O₂ molecules.", "The Zn₂GeO₄ on the hull lies 8 meV per atom below a measured form, which is in space group R-3 (COD 9014631)."]}, "run_times": {"this_property": ["r²SCAN single point, 2 runs (10 atoms): 6 s (432 k-points) and 9 s (98 k-points, spin-polarised) on 4 vCPUs (Intel Xeon).", "r²SCAN relaxation (10 atoms, 98 k-points, 5 steps): 7 s on 4 vCPUs (Intel Xeon 6975P-C).", "r²SCAN single point with band energies, 3 runs (10 atoms, 98 k-points): from 5 s (bands at 30 k-points) to 11 s (bands at 31 k-points) on 4 vCPUs (Intel Xeon), summing to 23 s.", "The learned potential PET-MAD, first guess at the structure, which DFT may not use (10 atoms): 11 s on 4 vCPUs (AMD EPYC).", "r²SCAN single point, 5 runs (10 atoms): from 8 s (98 k-points, spin-polarised) to 10 s (96 k-points) on 4 vCPUs (AMD EPYC), summing to 46 s.", "r²SCAN relaxation, 3 runs (10 atoms): from 7 s (4×4×4 k-mesh, 2 steps) to 10 s (98 k-points, 6 steps) on 4 vCPUs (AMD EPYC), summing to 27 s.", "r²SCAN relaxation (120 atoms, 2×2×2 k-mesh, 4 steps): 47 s on 16 vCPUs (AMD EPYC).", "r²SCAN single point with band energies, 5 runs (10 atoms): from 5 s (98 k-points, bands at 19 k-points) to 13 s (98 k-points, bands at 139 k-points) on 4 vCPUs (AMD EPYC), summing to 38 s.", "r²SCAN single point with band energies (120 atoms, 1 k-point, bands at 13 k-points): 42 s on 16 vCPUs (AMD EPYC).", "The learned potential PET-MAD, relaxations of the shaken end members, with the choice of their supercell (120 atoms): 60 s on 4 vCPUs (AMD EPYC).", "HSE06 single point with band energies, 4 runs (10 atoms, bands at 5 k-points): from 11 s (4×4×4 k-mesh) to 14 s (12 k-points) on 16 vCPUs (AMD EPYC), summing to 51 s.", "icet and the learned potential PET-MAD, search for a special quasirandom structure, and its relaxation to start DFT from (120 atoms): 58 s on 4 vCPUs (AMD EPYC).", "r²SCAN+SOC single point with band energies, 2 runs (10 atoms, 12 k-points, bands at 5 k-points): 12 s each on 4 vCPUs (AMD EPYC).", "HSE06 single point with unfolded bands (120 atoms, 1 k-point, bands at 5 k-points): 57 min on 16 vCPUs (Intel Xeon).", "Together these used 16 vCPU-hours.", "Its runs, timed or not, include those on its pure end members."]}}